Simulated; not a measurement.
{"formula": "CuRuF7", "space_group": "Imma", "property": "orbital make-up of the electronic states", "method": {"name": "r²SCAN+U (U = 3 eV on Cu), with Löwdin's projections of the states", "program": "our DFT code", "known_error": "In our tests on eleven compounds of Cr to Ni, VASP's U, which acts on other orbitals than our DFT code's, gave the d states 1 to 9 points more of the valence edge, in one made the lowest empty state another band's, and moved the d states' centre up by up to 0.4 eV and the anion's p down by up to 0.6 in the five where those were compared, while another choice of orbitals often changes a share by 10 to 60% of itself."}, "notes": ["Our DFT code projects the states on free atoms' orbitals, made orthogonal by Löwdin's method, and our own script averages over energy, so counts and shares are approximate.", "A shell's centre is the mean energy of the middle 80% of its filled states, over all its element's atoms, and its marks are the means around their 10% and 90% points. Its count includes its share of the bonds, so a formally empty shell has one too.", "What a shell has below the lowest energy that is counted, as in the 2s bands of N, O and F, is left out, so its count can be short.", "Energies are from the valence-band top, and states are counted down to −12 eV. A shell may have gaps between its marks, so its centre is a mean and needn't be a level. Weight in a distant band can pull a mark far out, and the centre too.", "The U lowers the filled states of the shell that it acts on and raises the empty ones, so these figures depend on its size.", "The shares of the highest filled and the lowest empty state are means over any states that are degenerate with them. Those within 0.3 eV can differ, since a flatter band nearby can outweigh that state.", "The rest of the states lies in shells that aren't named, such as most elements' outer s, or in no orbital, as between the atoms. Most metals' empty p shells aren't projected on, so their neighbours' counts and shares take in part of that weight.", "The remaining notes are on the crystal's structure and ground state.", "r²SCAN+U can choose the wrong magnetic order, or give one to a crystal that really has none.", "Where Cu is beyond divalent, the gap and the moments can be false: r²SCAN with a U gave both to LaCuO₃, whose films are paramagnetic metals (Wang et al., arXiv:2504.07369, 2025)."], "caution": "The crystal's structure or ground state is in some doubt; see the notes after the results.", "values": {"filled_shells": {"Cu 3d": {"electrons_per_atom": 9.1, "centre_eV": -2.93, "lower_mark_eV": -5.3, "upper_mark_eV": -1.0}, "Ru 4d": {"electrons_per_atom": 5.2, "centre_eV": -4.24, "lower_mark_eV": -6.5, "upper_mark_eV": -0.1}, "F 2p": {"electrons_per_atom": 5.5, "centre_eV": -3.12, "lower_mark_eV": -5.6, "upper_mark_eV": -1.3}}, "shares_within_0.3_eV_of_the_valence_band_top_percent": {"F 2p": 53, "Ru 4d": 41, "Cu 3d": 4, "the rest": 2}, "shares_within_0.3_eV_of_the_conduction_band_bottom_percent": {"Ru 4d": 67, "F 2p": 29, "Cu 3d": 2, "the rest": 2}, "shares_of_the_highest_filled_state_percent": {"F 2p": 50, "Ru 4d": 34, "Cu 3d": 13, "the rest": 2}, "shares_of_the_lowest_empty_state_percent": {"Ru 4d": 69, "F 2p": 28, "the rest": 2}}, "structure": {"cell": {"a": 7.017, "b": 11.139, "c": 6.843}, "sites": [["Cu", "4c", 0.25, 0.25, 0.25], ["Ru", "4a", 0, 0, 0], ["F", "4e", 0, 0.25, 0.3364], ["F", "8h", 0, 0.0301, 0.7356], ["F", "16j", 0.1885, 0.1186, 0.0372]], "relaxed_in": "r²SCAN+U (U = 3 eV on Cu)", "starting_structure": "a guess, made by putting other elements into another crystal's structure, and relaxing or resizing it with learned potentials"}, "ground_state": {"method": "r²SCAN+U", "program": "our DFT code", "energy_above_hull_meV_per_atom": 0, "magnetic_order": "antiferromagnetic"}, "notes_on_the_results": {"notes": ["The remaining notes are on the crystal's structure and ground state.", "The electrons with a U may settle in several states, and this is the lowest that a search found in this cell.", "The crystal has moments on Ru, which has no U, and in our tests on such compounds the gap in r²SCAN+U was typically a third of HSE06's.", "The ground state leaves out spin–orbit coupling, which is strong on Ru, and can change or remove the moments, and with them the order and any gap."]}, "run_times": {"this_property": ["Our DFT code, r²SCAN+U single point with density of states (18 atoms, 5×5×5 k-mesh, 10×10×10 k-mesh for the density of states, spin-polarised): 9.5 min on 16 vCPUs (AMD EPYC)."]}}